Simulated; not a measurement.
{"formula": "TlCoScCl6", "space_group": "C2", "property": "Bader charges", "method": {"name": "r²SCAN+U+rVV10 (U = 2.3 eV on Co), with Bader's analysis of the density", "program": "our DFT code", "known_error": "In our tests on over 100 crystals, our DFT code's and VASP's mean charges of an element differed by 0.01 e in the median, and by about 0.3 e at most, in perchlorates, where our DFT code's match a calculation with all the electrons."}, "notes": ["A Bader charge is not an oxidation state: in a salt it's usually smaller, and in an alloy it also counts how the atoms share the space.", "Our own script averages the atoms' charges, and gives any maximum of the density on a bond between two like atoms of a non-metal or metalloid to those atoms.", "The values leave out spin–orbit coupling.", "The remaining notes are on the crystal's structure and ground state.", "The crystal's structure is within 0.1 Å of space group P312.", "In our tests on five chlorides and bromides, the gap in r²SCAN with a U was up to 1.5 eV too narrow.", "r²SCAN+U+rVV10 can choose the wrong magnetic order, or give one to a crystal that really has none.", "With a U, an order of the d orbitals can distort a crystal far more than it really does."], "caution": "The crystal's structure or ground state is in some doubt; see the notes after the results.", "values": {"mean_charges_e": {"Tl": 0.8, "Co": 1.28, "Sc": 2.02, "Cl": -0.68}, "mean_basin_volumes_Å3": {"Tl": 32.7, "Co": 10.6, "Sc": 9.6, "Cl": 31.0}}, "structure": {"cell": {"a": 6.399, "b": 11.118, "c": 6.928, "beta": 90.18}, "sites": [["Tl", "2a", 0, 0, 0], ["Co", "2b", 0, 0.6665, 0.5], ["Sc", "2b", 0, 0.3336, 0.5], ["Cl", "4c", 0.1225, 0.502, 0.7077], ["Cl", "4c", 0.1819, 0.8132, 0.7036], ["Cl", "4c", 0.1892, 0.1849, 0.7051]], "relaxed_in": "r²SCAN+U+rVV10 (U = 2.3 eV on Co)", "starting_structure": "a calculated one from the Alexandria database"}, "ground_state": {"method": "r²SCAN+U+rVV10", "program": "our DFT code", "energy_above_hull_meV_per_atom": 29, "magnetic_order": "antiferromagnetic", "kind_of_order_is_decided_in_this_method": false}, "notes_on_the_results": {"notes": ["The basins leave out 3% of the cell, where the density is under 0.001 electrons per bohr³.", "The remaining notes are on the crystal's structure and ground state.", "The crystal's relaxation began in space group P312 with 9 atoms in the primitive cell, and didn't keep that symmetry.", "The magnetic order is undecided, since the lowest states are too close to rank with confidence.", "The gap depends on the order: in r²SCAN+U+rVV10 and on the same k-points, another state, with a net moment of 3.0 μB per formula unit, has a gap that is 0.22 eV narrower."]}, "run_times": {"this_property": ["Our DFT code, r²SCAN+U+rVV10 single point with Bader charges (18 atoms, 80 k-points, spin-polarised): 41 s on 16 vCPUs (Intel Xeon)."]}}